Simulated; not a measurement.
{"formula": "Ti2VPd9", "space_group": "P4/mmm", "property": "altermagnetism and spin splitting", "method": {"name": "r²SCAN", "program": "dft", "known_error": "Its classing of a given order agreed with a second analysis for all 137 antiferromagnets in our tests, so it is as sure as the calculated order and structure."}, "notes": ["In the calculated order, spins are parallel out to 11.01 Å, and opposed in 1/3 of the V–V pairs at 11.67 Å and in half at 12.31 Å. The real crystal's pattern can be another.", "The remaining notes are on the crystal's structure and ground state.", "r²SCAN can give a metal moments that are too large, or that the real one lacks, and can choose the wrong order."], "caution": "The crystal's structure or ground state is in some doubt; see the notes after the results.", "values": {"is_altermagnet": false, "largest_spin_moment_within_a_sphere_μB": 1.83}, "structure": {"cell": {"a": 3.892, "c": 11.674}, "sites": [["Ti", "2g", 0, 0, 0.3314], ["V", "1a", 0, 0, 0], ["Pd", "1c", 0.5, 0.5, 0], ["Pd", "2e", 0, 0.5, 0.5], ["Pd", "2h", 0.5, 0.5, 0.3341], ["Pd", "4i", 0, 0.5, 0.1684]], "relaxed_in": "r²SCAN", "starting_structure": "a calculated one from the Alexandria database"}, "ground_state": {"method": "r²SCAN", "program": "dft", "energy_above_hull_meV_per_atom": 0, "magnetic_order": "antiferromagnetic", "kind_of_order_is_decided_in_this_method": false}, "notes_on_the_results": {"notes": ["It isn't an altermagnet, since a translation takes one spin's atoms to the other's, which makes the two spins' bands the same at every k-point. None of the orders that were searched is one.", "The remaining notes are on the crystal's structure and ground state.", "The magnetic order is undecided, since the lowest states are too close to rank with confidence."]}}